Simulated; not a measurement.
{"series": "Guests put into the same voids of amorphous WN", "what_changes": "the guest", "about": "These values are gathered from the members' own records, and the series may have further members that aren't given here. A pair of members is compared in the methods that have both. The methods disagree on it if two put it in opposite orders, each by more than any stated margin, and it's otherwise too close to tell if one is within that margin. Signs are counted likewise. A percentage is null where the mean size is within the margin. Agreement between methods doesn't show that they're right.", "quantities": [{"quantity": "the mean solution energy of an extra atom that was put into a void, against its element, in eV", "methods_and_checks": ["Plane-wave PAW DFT, on paths that a learned potential proposed, in cells of 100 to 120 atoms that learned potentials quenched. The other methods are single points on them, and PBEsol's and RPBE's are scaled to their own volumes. This missed its check. It rests on three loose measurements of Cu's activation energy, with a mark of 25% on average. The last probably includes the energy of solution, and our mean top over the element is 58% under it. We found no value that we could use for amorphous Ta–N, Ta–Si–N, Ti–Si–N, W–N or a carbide. In 32 scored cases in metallic glasses the same barrier was on average 53% off, and too low in all. So these single hops' barriers and rates shouldn't be taken for those of long-range diffusion. No solution energy was checked. Sites differ, so in nitrides and carbides a case's mean solution energy has a standard error of about 0.24 eV (34% of its typical size), and its mean barrier one of 0.23 eV (18%). In other hosts those are 0.16 eV (26%) and 0.18 eV (16%)."]}, {"quantity": "the mean barrier of the lowest single hop that was found from where it came to rest, in eV", "methods_and_checks": ["Plane-wave PAW DFT, on paths that a learned potential proposed, in cells of 100 to 120 atoms that learned potentials quenched. The other methods are single points on them, and PBEsol's and RPBE's are scaled to their own volumes. This missed its check. It rests on three loose measurements of Cu's activation energy, with a mark of 25% on average. The last probably includes the energy of solution, and our mean top over the element is 58% under it. We found no value that we could use for amorphous Ta–N, Ta–Si–N, Ti–Si–N, W–N or a carbide. In 32 scored cases in metallic glasses the same barrier was on average 53% off, and too low in all. So these single hops' barriers and rates shouldn't be taken for those of long-range diffusion. No solution energy was checked. Sites differ, so in nitrides and carbides a case's mean solution energy has a standard error of about 0.24 eV (34% of its typical size), and its mean barrier one of 0.23 eV (18%). In other hosts those are 0.16 eV (26%) and 0.18 eV (16%)."], "members": [{"member": "Li", "PBEsol": 1.34, "RPBE": 1.1}, {"member": "Be", "note": "Its record has doubts on 1 of 6 places.", "r²SCAN": 0.91, "PBEsol": 0.82, "RPBE": 0.81}, {"member": "B", "note": "Its record has doubts on 1 of 6 places.", "r²SCAN": 1.51, "PBEsol": 1.35, "RPBE": 1.29}, {"member": "Na", "note": "Its record has doubts on 1 of 6 places.", "PBEsol": 1.93, "RPBE": 1.84}, {"member": "Mg", "note": "Its record has doubts on 3 of 6 places.", "r²SCAN": 1.76, "RPBE": 1.64}, {"member": "Al", "note": "In 1 of 6 places it took a host atom's site. Its record has doubts on 2 of 6 places.", "r²SCAN": 1.46, "PBEsol": 1.46}, {"member": "Si", "r²SCAN": 1.78, "PBEsol": 1.67, "RPBE": 1.55}, {"member": "P", "note": "In 1 of 6 places it took a host atom's site. Its record has doubts on 4 of 6 places.", "PBEsol": 1.41}, {"member": "K", "note": "Its record has doubts on 4 of 6 places.", "r²SCAN": 3.36, "PBEsol": 3.27, "RPBE": 3.02}, {"member": "Ti", "PBEsol": 1.54, "RPBE": 1.35}, {"member": "V", "r²SCAN": 1.56, "PBEsol": 1.68, "RPBE": 1.51}, {"member": "Cr"}, {"member": "Mn"}, {"member": "Fe"}, {"member": "Co"}, {"member": "Ni"}, {"member": "Cu", "note": "Its record has doubts on 1 of 6 places.", "PBEsol": 0.98, "RPBE": 0.88}, {"member": "Zn", "note": "Its record has doubts on 3 of 6 places.", "r²SCAN": 1.06, "PBEsol": 1.04, "RPBE": 1.0}, {"member": "Ga", "note": "Its record has doubts on 4 of 6 places.", "PBEsol": 1.15, "RPBE": 1.18}, {"member": "Ge", "note": "Its record has doubts on 2 of 6 places.", "r²SCAN": 1.58, "PBEsol": 1.42, "RPBE": 1.44}, {"member": "Y", "note": "Its record has doubts on 3 of 6 places.", "PBEsol": 1.96, "RPBE": 1.71}, {"member": "Zr", "r²SCAN": 1.57, "PBEsol": 1.59, "RPBE": 1.46}, {"member": "Nb", "r²SCAN": 1.33, "PBEsol": 1.39, "RPBE": 1.25}, {"member": "Mo", "note": "Its record has doubts on 2 of 6 places.", "r²SCAN": 1.42, "PBEsol": 1.33, "RPBE": 1.34}, {"member": "Ru", "note": "Its record has doubts on 1 of 6 places.", "r²SCAN": 1.44, "PBEsol": 1.41}, {"member": "Rh", "note": "In 1 of 6 places it took a host atom's site. Its record has doubts on 3 of 6 places.", "PBEsol": 1.39}, {"member": "Pd", "note": "Its record has doubts on 2 of 6 places.", "PBEsol": 1.43, "RPBE": 1.35}, {"member": "Ag", "note": "Its record has doubts on 3 of 6 places.", "r²SCAN": 1.32, "PBEsol": 1.27, "RPBE": 1.16}, {"member": "In", "note": "Its record has doubts on 3 of 6 places.", "r²SCAN": 1.78, "RPBE": 1.63}, {"member": "Sn", "note": "In 2 of 6 places it took a host atom's site. Its record has doubts on 2 of 6 places.", "r²SCAN": 1.66, "PBEsol": 1.57, "RPBE": 1.49}, {"member": "Sb", "note": "Its record has doubts on 2 of 6 places.", "PBEsol": 2.26, "RPBE": 2.23}, {"member": "La", "note": "Its record has doubts on 2 of 6 places.", "r²SCAN": 3.04, "PBEsol": 2.94, "RPBE": 2.67}, {"member": "Hf", "note": "Its record has doubts on 1 of 6 places.", "r²SCAN": 1.82, "PBEsol": 1.71, "RPBE": 1.62}, {"member": "Ta", "note": "In 1 of 6 places it took a host atom's site.", "r²SCAN": 1.58, "PBEsol": 1.71, "RPBE": 1.5}, {"member": "W", "r²SCAN": 1.53, "PBEsol": 1.38, "RPBE": 1.41}, {"member": "Re", "note": "Its record has doubts on 2 of 6 places."}, {"member": "Ir", "note": "Its record has doubts on 5 of 6 places.", "r²SCAN": 1.78, "PBEsol": 1.64, "RPBE": 1.63}, {"member": "Pt", "note": "Its record has doubts on 3 of 6 places.", "r²SCAN": 1.63, "PBEsol": 1.75, "RPBE": 1.56}, {"member": "Au", "note": "Its record has doubts on 2 of 6 places.", "PBEsol": 1.82, "RPBE": 1.62}, {"member": "Bi", "note": "Its record has doubts on 2 of 6 places.", "r²SCAN": 2.65, "PBEsol": 2.69, "RPBE": 2.43}]}, {"quantity": "the mean energy at that hop's top, against the guest's element, in eV", "methods_and_checks": ["Plane-wave PAW DFT, on paths that a learned potential proposed, in cells of 100 to 120 atoms that learned potentials quenched. The other methods are single points on them, and PBEsol's and RPBE's are scaled to their own volumes. This missed its check. It rests on three loose measurements of Cu's activation energy, with a mark of 25% on average. The last probably includes the energy of solution, and our mean top over the element is 58% under it. We found no value that we could use for amorphous Ta–N, Ta–Si–N, Ti–Si–N, W–N or a carbide. In 32 scored cases in metallic glasses the same barrier was on average 53% off, and too low in all. So these single hops' barriers and rates shouldn't be taken for those of long-range diffusion. No solution energy was checked. Sites differ, so in nitrides and carbides a case's mean solution energy has a standard error of about 0.24 eV (34% of its typical size), and its mean barrier one of 0.23 eV (18%). In other hosts those are 0.16 eV (26%) and 0.18 eV (16%)."]}]}